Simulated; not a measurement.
{"formula": "AuBi2Se", "space_group": "R-3m", "property": "Bader charges", "method": {"name": "r²SCAN+rVV10, with Bader's analysis of the density", "program": "our DFT code", "known_error": "In our tests on over 100 crystals, our DFT code's and VASP's mean charges of an element differed by 0.01 e in the median, and by about 0.3 e at most, in perchlorates, where our DFT code's match a calculation with all the electrons."}, "notes": ["A Bader charge is not an oxidation state: in a salt it's usually smaller, and in an alloy it also counts how the atoms share the space.", "Our own script averages the atoms' charges, and gives any maximum of the density on a bond between two like atoms of a non-metal or metalloid to those atoms.", "Electrons between the atoms, as in an electride, count as an atom's unless the density has a maximum there.", "The values leave out spin–orbit coupling."], "structure": {"cell": {"a": 4.012, "c": 22.472}, "sites": [["Au", "3a", 0, 0, 0], ["Bi", "6c", 0, 0, 0.2559], ["Se", "3b", 0, 0, 0.5]], "relaxed_in": "r²SCAN+rVV10", "starting_structure": "a calculated one from the Alexandria database"}, "values": {"mean_charges_e": {"Au": -0.77, "Bi": 0.73, "Se": -0.7}, "mean_basin_volumes_Å3": {"Au": 25.8, "Bi": 25.3, "Se": 28.0}}, "ground_state": {"method": "r²SCAN+rVV10", "program": "our DFT code", "energy_above_hull_meV_per_atom": 80, "magnetic_order": "none"}, "run_times": {"this_property": ["Our DFT code, r²SCAN+rVV10 single point with Bader charges (4 atoms, 2,646 k-points): 36 s on 4 vCPUs (Intel Xeon)."]}}